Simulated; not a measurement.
{"formula": "CsNbBr3Cl3", "space_group": "R3m", "property": "Bader charges", "method": {"name": "r²SCAN+rVV10, with Bader's analysis of the density", "program": "our DFT code", "known_error": "In our tests on over 100 crystals, our DFT code's and VASP's mean charges of an element differed by 0.01 e in the median, and by about 0.3 e at most, in perchlorates, where our DFT code's match a calculation with all the electrons."}, "notes": ["A Bader charge is not an oxidation state: in a salt it's usually smaller, and in an alloy it also counts how the atoms share the space.", "Our own script averages the atoms' charges, and gives any maximum of the density on a bond between two like atoms of a non-metal or metalloid to those atoms.", "The remaining notes are on the crystal's structure and ground state.", "The gap of a halide in r²SCAN+rVV10 is typically 25 to 35% too narrow, by our tests."], "values": {"mean_charges_e": {"Cs": 0.87, "Nb": 2.33, "Br": -0.5, "Cl": -0.56}, "mean_basin_volumes_Å3": {"Cs": 35.9, "Nb": 11.3, "Br": 37.0, "Cl": 32.6}}, "structure": {"cell": {"a": 7.293, "c": 18.195}, "sites": [["Cs", "3a", 0, 0, 0], ["Nb", "3a", 0, 0, 0.2491], ["Br", "9b", 0.1706, 0.8294, 0.8348], ["Cl", "9b", 0.1534, 0.8466, 0.3239]], "relaxed_in": "r²SCAN+rVV10", "starting_structure": "a calculated one, made by putting other elements into a structure from the Materials Project or the Crystallography Open Database and relaxing it with the learned potential PET-OMat"}, "ground_state": {"method": "r²SCAN+rVV10", "program": "our DFT code", "energy_above_hull_meV_per_atom": 37, "magnetic_order": "none"}, "notes_on_the_results": {"notes": ["The basins leave out 8% of the cell, where the density is under 0.001 electrons per bohr³."]}, "run_times": {"this_property": ["Our DFT code, r²SCAN+rVV10 single point with Bader charges (8 atoms, 5×5×5 k-mesh): 35 s on 4 vCPUs (Intel Xeon)."]}}